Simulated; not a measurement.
{"formula": "KCl", "space_group": "Fm-3m", "property": "the elastic constants, and the bulk, shear and Young's moduli", "method": {"name": "small strains, starting from the crystal as relaxed in LAK", "program": "VASP 6.6.1", "run_in": "LAK", "as_run": ["VASP strained the relaxed crystal, in LAK."], "in_general": "The cell is strained slightly along each independent direction, its atoms are relaxed, and the elastic constants are read from the stresses, in the ground state's own method and magnetic order. The moduli are Hill's means for a dense polycrystal at 0 K. They say how a perfect crystal gives at first, and nothing of when it yields or breaks. Our DFT code, VASP or ABINIT gives the forces and stresses, and our own scripts fit the constants to them. Outside our DFT code they also relax the atoms, and they correct VASP's stress for its cutoff."}, "notes": ["VASP strained the relaxed crystal, in LAK."], "caution": "Some of these results are doubtful; see the notes after them.", "values": {"bulk_modulus_in_GPa": 24, "shear_modulus_in_GPa": 12, "Young's_modulus_in_GPa": 31}, "structure": {"cell": {"a": 6.223}, "sites": [["K", "4a", 0, 0, 0], ["Cl", "4b", 0.5, 0.5, 0.5]], "relaxed_in": "LAK", "starting_structure": "a measured one from the Crystallography Open Database"}, "notes_on_the_results": {"notes": ["Elastic constants in GPa (atoms relaxed under strains of about 1%): C₁₁ = 58.2, C₁₂ = 6.7, C₄₄ = 6.8.", "A polycrystal, by Hill's mean: bulk modulus 23.9 GPa, shear modulus 12.0 GPa, Young's modulus 30.9 GPa, Poisson's ratio 0.28. The crystal is so anisotropic that the mean is only a rough guide, since Reuss's and Voigt's bounds put the shear modulus between 9.7 and 14.4 GPa."]}, "run_times": {"this_calculation": ["The learned potential PET-OMat, finite-difference Hessian to precondition DFT's relaxation, 2 runs (2 atoms): 1 s each on 4 vCPUs (AMD EPYC).", "VASP, LAK relaxation in a fixed cell for the elastic constants, 2 runs (2 atoms, 7×7×7 k-mesh, 1 step): 30 to 31 s each on 4 vCPUs (AMD EPYC).", "Together these used 4.2 vCPU-minutes."]}}